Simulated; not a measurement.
{"formula": "C13H10ClFO3S2", "space_group": "P-1", "property": "spin–orbit splittings at the band edges", "method": {"name": "r²SCAN with spin–orbit coupling", "program": "dft", "known_error": "In our tests on 11 semiconductors with no atom heavier than tellurium, r²SCAN's split-off energies were typically 5% under the measured ones (in Carrier and Wei, arXiv:cond-mat/0403409), while its gaps are usually too narrow, and its spin splittings have had only one test against measurement (Sakano et al., arXiv:1205.3005)."}, "notes": ["The bands, and so the gap, were made self-consistent with spin–orbit coupling, with no atom moved.", "The crystal has an inversion, which with time reversal keeps every level twofold, so no band's spins are split.", "Coordinates of k are in the reciprocal axes of the conventional cell.", "The remaining notes are on the crystal's structure and ground state.", "In a crystal of molecules, the gap in r²SCAN+rVV10 was typically 35 to 45% narrower than by G₀W₀ in our tests."], "values": {"r²SCAN_gap_without_the_coupling_eV": 2.7, "r²SCAN_gap_with_the_coupling_eV": 2.7, "valence_top_at": "zone-boundary point k = (0.5, 0, 0.5)", "conduction_bottom_at": "zone-boundary point k = (0.5, 0.5, 0)", "valence_spin_splitting_meV": 0, "valence_spin_splitting_coefficient_α_eV_Å": 0, "conduction_spin_splitting_meV": 0, "conduction_spin_splitting_coefficient_α_eV_Å": 0}, "structure": {"cell": {"a": 7.49, "b": 9.217, "c": 9.953, "alpha": 87.32, "beta": 81.94, "gamma": 72.06}, "sites": [["C", "2i", 0.0243, 0.0502, 0.1745], ["C", "2i", 0.068, 0.7179, 0.0116], ["C", "2i", 0.0636, 0.4456, 0.7856], ["C", "2i", 0.1226, 0.2111, 0.0036], ["C", "2i", 0.1657, 0.878, 0.8397], ["C", "2i", 0.1674, 0.0931, 0.0987], ["C", "2i", 0.2099, 0.3336, 0.351], ["C", "2i", 0.2127, 0.7612, 0.9326], ["C", "2i", 0.2242, 0.2029, 0.4525], ["C", "2i", 0.2407, 0.358, 0.8111], ["C", "2i", 0.2805, 0.2521, 0.9226], ["C", "2i", 0.3291, 0.7332, 0.4363], ["C", "2i", 0.4099, 0.3794, 0.7236], ["H", "2i", 0.1442, 0.2426, 0.5513], ["H", "2i", 0.1717, 0.1158, 0.4161], ["H", "2i", 0.2674, 0.4192, 0.3841], ["H", "2i", 0.2356, 0.6918, 0.3844], ["H", "2i", 0.2834, 0.2917, 0.2511], ["H", "2i", 0.3146, 0.0332, 0.1081], ["H", "2i", 0.2562, 0.8468, 0.4762], ["H", "2i", 0.3597, 0.7087, 0.946], ["H", "2i", 0.3715, 0.1504, 0.4682], ["H", "2i", 0.3816, 0.6547, 0.5173], ["O", "2i", 0.4438, 0.198, 0.9507], ["O", "2i", 0.4457, 0.4994, 0.7089], ["O", "2i", 0.5137, 0.2514, 0.659], ["S", "2i", 0.0415, 0.584, 0.6587], ["S", "2i", 0.1445, 0.5716, 0.1274], ["Cl", "2i", 0.337, 0.9404, 0.7439], ["F", "2i", 0.0662, 0.9356, 0.2643]], "relaxed_in": "r²SCAN+rVV10", "starting_structure": "a measured one from the Crystallography Open Database"}, "ground_state": {"method": "r²SCAN+rVV10", "program": "dft", "energy_above_hull_meV_per_atom": 258, "magnetic_order": "none"}, "notes_on_the_results": {"notes": ["Without the coupling, neither edge is a threefold level that lies clear of the other bands, so no split-off energy is given.", "The remaining notes are on the crystal's structure and ground state.", "Its volume ends 7% smaller than in the measured structure from which it began. The calculation leaves out thermal and zero-point expansion."]}, "run_times": {"this_property": ["r²SCAN single point, 2 runs (60 atoms): 11 s (18 k-points) and 36 s (60 k-points) on 16 vCPUs (Intel Xeon).", "r²SCAN single point with band energies, 3 runs (60 atoms, 18 k-points): from 19 s (bands at 30 k-points) to 56 s (bands at 96 k-points) on 16 vCPUs (Intel Xeon), summing to 1.7 min.", "r²SCAN+SOC single point with band energies (60 atoms, 18 k-points, with a search for the band edges over many further k-points): 23 s on 16 vCPUs (AMD EPYC).", "Together these used 46 vCPU-minutes."]}}